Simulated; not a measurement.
{"formula": "LaAgO2", "space_group": "P6_3/mmc", "property": "surface energy and band edges", "of": {"face": "(1 0 -1 1)", "termination": "half a plane of La, with O at 0.80 Å beneath it as cut"}, "method": {"name": "r²SCAN on a slab, with HSE06 for the band edges that are marked so", "program": "dft", "known_error": "In our tests on ten faces, ionisation energies were on average 0.4 eV off in HSE06 and 0.8 in r²SCAN, and up to 1.1 and 1.7 too low (MgO), and seven faces' affinities 0.3 and 0.4 eV off on average, and up to 0.9 and 1.2; the surface energy is untested."}, "notes": ["The band edges are the crystal's own, and leave out the face's states in the gap.", "The cut leaves half of one plane on each side, and a face that ends in a whole plane can have very different values.", "The cut breaks 10.3 La–O (2.44 Å) bonds per nm², for the two new faces together.", "The slab is bare and stoichiometric. A learned potential (PET-OMat) chose its cut and starting positions, from which r²SCAN relaxed it, with its middle held. A reconstruction may have been missed.", "The remaining notes are on the crystal's structure and ground state.", "r²SCAN puts Cu's and Ag's filled d levels too high, so such a compound's gap is typically 0.8 to 1.5 eV too narrow, and can close."], "caution": "Some of these results are doubtful; see the notes after them.", "structure": {"cell": {"a": 3.82, "c": 12.306}, "sites": [["Ag", "2c", "1/3", "2/3", 0.25], ["La", "2a", 0, 0, 0], ["O", "4f", "1/3", "2/3", 0.0843]], "relaxed_in": "r²SCAN", "starting_structure": "a calculated one from the Materials Project", "slab": {"atoms": 96, "thickness_A": 19.2, "surface_cell": {"a": 7.64, "b": 12.89, "gamma": 81.5}}}, "values": {"surface_energy_J_per_m2": 0.8, "ionisation_energy_eV": 4.14, "electron_affinity_eV": 0.83, "ionisation_energy_hse06_eV": 4.63, "electron_affinity_hse06_eV": 0.4, "gap_at_face_eV": 2.75, "filled_surface_states_above_valence_top_eV": 0.24, "empty_surface_states_below_conduction_bottom_eV": 0.32, "tensile_surface_stress_averaged_over_directions_N_per_m": 0.0, "outer_atoms_move_out_from_slab_middle_A": {"La": -0.22}}, "ground_state": {"method": "r²SCAN", "program": "dft", "energy_above_hull_meV_per_atom": 23, "magnetic_order": "none"}, "notes_on_the_results": {"notes": ["The lowest of the face's empty states lies only 1.15 eV under the vacuum level, and so may reach well outside the face."]}, "run_times": {"this_property": ["The learned potential PET-OMat, first guess at the structure, which DFT may not use (8 atoms): 7 s on 4 vCPUs (AMD EPYC).", "The learned potential PET-OMat, screening and relaxations of candidate slabs, 3 runs (at most 128 atoms): from 33 s (1 face) to 8.1 min (13 faces) on 16 vCPUs (AMD EPYC), summing to 10 min.", "r²SCAN relaxation in a fixed cell, 6 runs (cell with vacuum): from 28 s (32 atoms, 10 k-points, 5 steps) to 2.5 min (96 atoms, 6 k-points, 4 steps) on 16 vCPUs (Intel Xeon), summing to 7.3 min.", "r²SCAN single point, 6 runs: from 17 s (8 atoms, 96 k-points) to 1.7 min (32 atoms, 12 k-points, cell with vacuum) on 4 vCPUs (Intel Xeon), summing to 3.8 min.", "r²SCAN single point, 6 runs (cell with vacuum): from 19 s (72 atoms, 8 k-points) to 76 s (96 atoms, 6 k-points) on 16 vCPUs, summing to 4.3 min.", "r²SCAN single point with band energies, 3 runs (cell with vacuum): from 62 s (48 atoms, 12 k-points, bands at 21 k-points) to 99 s (72 atoms, 8 k-points, bands at 14 k-points) on 16 vCPUs, summing to 4.3 min.", "r²SCAN single point with band energies, 2 runs (8 atoms, bands at 1 k-point): 8 s (50 k-points) and 9 s (72 k-points) on 4 vCPUs (Intel Xeon).", "HSE06 single point with band energies (8 atoms, 50 k-points, bands at 4 k-points): 7 s on 16 vCPUs (AMD EPYC).", "HSE06 single point, 3 runs (cell with vacuum): from 32 s (32 atoms, 4 k-points) to 2.6 min (64 atoms, 2 k-points) on 16 vCPUs, summing to 4.2 min.", "Together these used 8.4 vCPU-hours.", "These runs were for 3 cuts of its faces together."]}}